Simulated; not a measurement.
{"formula": "LaAl", "space_group": "Cmcm", "property": "relaxed structure and ground state", "method": {"name": "vdW-DF-cx", "program": "VASP 6.6.1", "in_general": "The crystal is relaxed with density functional theory in VASP, a plane-wave PAW code, using vdW-DF-cx, a nonlocal van der Waals functional, with spin. DFT starts from a learned potential's guess (PET-MAD or PET-OMat) where that lies near the starting structure, and from the starting structure too where the guess goes far. A few collinear magnetic orders are tried wherever a moment survives, and the relaxation keeps the starting symmetry unless such an order lowers it. All this is at 0 K, for perfectly ordered crystals, without zero-point energy, spin–orbit coupling or a Hubbard U. VASP gives the energies, forces and stresses, and our own optimiser moves the atoms and the cell, with the stress corrected for the finite cutoff."}, "values": {"volume_Å3_per_atom": 25.66, "density_g_per_cm3": 5.37, "formation_energy_eV_per_atom": -0.423, "band_gap_eV": 0.0, "magnetic_order": "none"}, "structure": {"cell": {"a": 9.385, "b": 7.702, "c": 5.681}, "sites": [["La", "8g", 0.1788, 0.3348, 0.25], ["Al", "4a", 0, 0, 0], ["Al", "4c", 0, 0.6932, 0.25]], "relaxed_in": "vdW-DF-cx", "starting_structure": "a calculated one from the Materials Project", "before_relaxation": {"space_group": "Cmcm", "cell": {"a": 9.471, "b": 7.795, "c": 5.742}, "sites": [["La", "8g", 0.1774, 0.3357, 0.25], ["Al", "4a", 0, 0, 0], ["Al", "4c", 0, 0.6983, 0.25]]}}, "notes_on_the_results": {"notes": ["Relaxed LaAl: space group Cmcm, 8 atoms in the primitive cell, 25.66 Å³ per atom, 5.37 g/cm³", "Neighbours: La has 8 Al at 3.21 to 3.57 Å and 5 La (1 at 3.36, 2 at 3.40 and 2 at 3.81 Å). Al1 has 4 Al (2 at 2.76 and 2 at 2.84 Å) and 8 La (4 at 3.39 and 4 at 3.57 Å) [icosahedron]. Al2 has 2 Al at 2.76 Å (62° apart) and 8 La (2 at 3.21, 2 at 3.23 and 4 at 3.31 Å).", "Formation energy: −0.423 eV per atom, from double hcp La (space group P6_3/mmc) and fcc Al (space group Fm-3m).", "Magnetism: no moments. No lower state came from starting with parallel spins.", "Band gap (vdW-DF-cx): none, so it is a metal. The density of states at the Fermi level, averaged over about 0.1 eV, is 0.38 per eV per atom."]}, "run_times": {"this_calculation": ["VASP, vdW-DF-cx single point, 4 runs (8 atoms): from 28 s (24 k-points, spin-polarised, light settings) to 1.7 min (120 k-points, spin-polarised, light settings) on 16 vCPUs (AMD EPYC), summing to 4.0 min.", "The learned potential PET-OMat, finite-difference Hessian to precondition DFT's relaxation, 2 runs (8 atoms): 9 to 10 s each on 4 vCPUs (AMD EPYC).", "VASP, vdW-DF-cx relaxation, 2 runs (8 atoms, 4 steps): 3.1 min (96 k-points) and 4.0 min (240 k-points) on 16 vCPUs (AMD EPYC).", "VASP, vdW-DF-cx single point with band energies (8 atoms, 240 k-points, bands at 118 k-points): 3.0 min on 16 vCPUs (AMD EPYC).", "Together these used 3.8 vCPU-hours."]}}